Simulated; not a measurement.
{"formula": "Y4MgZn", "space_group": "P4/mmm", "property": "Bader charges", "method": {"name": "r²SCAN, with Bader's analysis of the density", "program": "our DFT code", "known_error": "In our tests on over 100 crystals, our DFT code's and VASP's mean charges of an element differed by 0.01 e in the median, and by about 0.3 e at most, in perchlorates, where our DFT code's match a calculation with all the electrons."}, "notes": ["A Bader charge is not an oxidation state: in a salt it's usually smaller, and in an alloy it also counts how the atoms share the space.", "Our own script averages the atoms' charges, and gives any maximum of the density on a bond between two like atoms of a non-metal or metalloid to those atoms.", "Electrons between the atoms, as in an electride, count as an atom's unless the density has a maximum there.", "The remaining notes are on the crystal's structure and ground state.", "r²SCAN can give a metal moments that are too large, or that the real one lacks, and can choose the wrong order."], "caution": "Some of these results are doubtful; see the notes after them.", "structure": {"cell": {"a": 3.63, "c": 12.786}, "sites": [["Y", "2g", 0, 0, 0.3624], ["Y", "2h", 0.5, 0.5, 0.1665], ["Mg", "1a", 0, 0, 0], ["Zn", "1d", 0.5, 0.5, 0.5]], "relaxed_in": "r²SCAN", "starting_structure": "a calculated one from the Alexandria database"}, "values": {"mean_charges_e": {"Y": null, "Mg": -1.0, "Zn": -1.65}, "mean_basin_volumes_Å3": {"Y": 25.2, "Mg": 32.5, "Zn": 30.7}, "electrons_outside_the_atoms_per_formula_unit": null}, "ground_state": {"method": "r²SCAN", "program": "our DFT code", "energy_above_hull_meV_per_atom": 29, "magnetic_order": "antiferromagnetic", "kind_of_order_is_decided_in_this_method": false}, "notes_on_the_results": {"notes": ["The density has maxima away from the nuclei, whose 0.47 electrons per formula unit belong to no atom.", "Some are so faint that a small change of the density could remove them. Y has +0.78 e with them and about +0.66 without, so its charge is not settled.", "The basins leave out 3% of the cell, where the density is under 0.001 electrons per bohr³ or belongs to no atom.", "The remaining notes are on the crystal's structure and ground state.", "The magnetic order is undecided, since the lowest states are too close to rank with confidence."]}, "run_times": {"this_property": ["Our DFT code, r²SCAN single point with Bader charges, 2 runs (12 atoms, 256 k-points, spin-polarised): 26 to 43 s each on 16 vCPUs (AMD EPYC)."]}}